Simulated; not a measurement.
{"formula": "ErSF", "space_group": "P4/nmm", "property": "Bader charges", "method": {"name": "r²SCAN, with Bader's analysis of the density", "program": "our DFT code", "known_error": "In our tests on ten compounds of lanthanides with 4f in the core, our DFT code's charge on the lanthanide was 0.03 to 0.08 e higher than VASP's, and no other element's differed by more."}, "notes": ["A Bader charge is not an oxidation state: in a salt it's usually smaller, and in an alloy it also counts how the atoms share the space.", "Our own script averages the atoms' charges, and gives any maximum of the density on a bond between two like atoms of a non-metal or metalloid to those atoms.", "The remaining notes are on the crystal's structure and ground state.", "Er is calculated as trivalent, with its 4f electrons held in the core, so their moment and levels are left out. Its PAW file is pslibrary's, regenerated with an added f projector that was set by agreement with VASP.", "The gap in r²SCAN is typically 20 to 30% too narrow, by our tests."], "caution": "The crystal's structure or ground state is in some doubt; see the notes after the results.", "structure": {"origin_choice": 2, "cell": {"a": 3.722, "c": 6.759}, "sites": [["Er", "2c", 0.25, 0.25, 0.2258], ["S", "2c", 0.25, 0.25, 0.645], ["F", "2a", 0.75, 0.25, 0]], "relaxed_in": "r²SCAN", "starting_structure": "a measured one from the Crystallography Open Database"}, "values": {"mean_charges_e": {"Er": 2.12, "S": -1.28, "F": -0.84}, "mean_basin_volumes_Å3": {"Er": 13.1, "S": 22.9, "F": 10.9}}, "ground_state": {"method": "r²SCAN", "program": "our DFT code", "energy_above_hull_meV_per_atom": 0, "magnetic_order_without_4f_moments": "none"}, "notes_on_the_results": {"notes": ["The remaining notes are on the crystal's structure and ground state.", "Learned potentials relaxed some other structures of this formula and put them higher, and DFT didn't calculate them, so one may still be lower."]}, "run_times": {"this_property": ["Our DFT code, r²SCAN single point with Bader charges (6 atoms, 384 k-points): 7 s on 4 vCPUs (AMD EPYC)."]}}